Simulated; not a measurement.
{"formula": "NpB6", "space_group": "Pm-3m", "property": "optical response and colour of a metal", "method": {"name": "r²SCAN", "program": "dft", "known_error": "In our tests on 21 metals, its reflectance near 633 nm missed the measured one by 4 percentage points in the median, but by 19 to 28 in copper, TiN and AuAl₂, and in an earlier test by 38 in VN."}, "notes": ["The spectrum is that of independent particles, without local fields or spin–orbit coupling. The free electrons' damping isn't calculated, but taken as 0.1 eV. The transitions between bands are smeared by 0.1 eV, and their lifetimes, which would smooth peaks and dips, are left out.", "A reflectance is a flat surface's at normal incidence, and the colour is that of its mirror reflection in daylight. They and ε are means over polarisations. The film is free-standing and has that mean ε, and the sunlight is AM1.5G. The sphere is far smaller than the wavelength, and a value for a range is a mean over photon energy. The dip is the lowest clear local minimum from 390 to 750 nm, and its place is only rough.", "The lowest plasmon is taken as the first energy at which ε₁ rises through zero with an ε₂ under 2, or under 5 if that zero is sharp. The strongest peak of energy loss can lie far higher. Over 8 eV ε₁ often grazes zero, so the plasmon can be many eV wide, and another zero could have counted. Its energy hasn't been tested against measurement.", "The remaining notes are on the crystal's structure and ground state.", "A partly filled 5f shell has several states in r²SCAN, and a calculation can end in one that is up to 0.1 eV per atom above the lowest, with another gap and another ranking of the magnetic orders. In our tests, r²SCAN's volumes for metals with moments on uranium, plutonium or americium ran from 6% too small to 15% too large.", "The ground state's moments on neptunium are the spins alone, without the orbital moments that spin–orbit coupling brings. The real moments on neptunium, and their order, may be quite different, and in many such metals they vanish.", "DFT can miss strong correlation in the 5f bands of neptunium, so the real states at the Fermi level may be quite different.", "r²SCAN can give a metal moments that are too large, or that the real one lacks, and can choose the wrong order."], "caution": "Some of these results are doubtful; see the notes after them.", "values": {"unscreened_plasma_energy_of_free_electrons_eV": 2.24, "polarisation_of_plasmon_and_onset": "in the direction in which the crystal conducts best", "lowest_plasmon_eV": 18.57, "interband_onset_eV": null, "reflectance_percent": {"450 nm": 30, "550 nm": 41, "633 nm": 45, "650 nm": 46}, "permittivity_at_633_nm": {"ε1": 1.7, "ε2": 14}, "dip_in_reflectance": {"wavelength_nm": 410, "reflectance_percent": 29}, "interband_ε2": {"0.5 eV": 11, "0.75 eV": 24, "1 eV": 29, "1.25 eV": 30, "1.5 eV": 17, "2 eV": 13, "3 eV": 6.6, "5 eV": 8.6}, "colour_CIELAB": {"L*": 70, "a*": 2, "b*": 14, "C*": 14}, "sunlight_absorbed_by_an_opaque_piece_percent": 54, "daylight_through_a_10_nm_film_percent": 39, "width_of_hyperbolic_range_eV": null, "absorption_of_a_small_sphere_in_water_um2_per_um3": {"400 to 700 nm": 17, "700 to 1350 nm": 5.8}, "mean_interband_ε2_from_800_to_2500_nm": 24}, "structure": {"cell": {"a": 4.104}, "sites": [["Np", "1a", 0, 0, 0], ["B", "6f", 0.1987, 0.5, 0.5]], "relaxed_in": "r²SCAN", "starting_structure": "a calculated one from the Materials Project"}, "ground_state": {"method": "r²SCAN", "program": "dft", "energy_above_hull_meV_per_atom": 0, "magnetic_order": "antiferromagnetic", "kind_of_order_is_decided_in_this_method": false}, "notes_on_the_results": {"notes": ["The free electrons' plasma energy is 2.24 eV (2.4 along c, 2.1 along b and 2.1 along a). The plasmon is given for light polarised in the direction in which the crystal conducts best. That polarisation's ε₁ first rises through zero at 0.40 eV, but with an ε₂ of 11 that is too damped to count as a plasmon. The lowest zero that is sharp, or has little loss, is the plasmon at 18.57 eV.", "Up to 8 eV, the mean ε₂ of the transitions between bands has local peaks of 35 at 1.1 eV and 10 at 3.9 eV. For light polarised in the direction in which the crystal conducts best, the ε₂ of the transitions between bands is already over 1 at 0.3 eV, the lowest energy that is looked at, so no onset is given. A clear window, in which it stays under 1 just above the plasmon, is looked for only where the plasmon lies under 5 eV.", "At 633 nm, by axis, ε is −3.2 + 17i along c, 4.2 + 12i along b and 4.2 + 12i along a. Depending on the polarisation, the reflectance runs from 41 to 55%, a contrast of 14 points.", "Between 0.5 and 5 eV, a small sphere of it in water absorbs with its most prominent peak at 2.48 eV, where its cross-section for each volume is 22 μm² per μm³ and ε is 2.3 + 6.7i. By 5 eV that cross-section has risen further, to 38. The sphere's plasmon needs ε₁ near −3.5 and a small ε₂.", "From 1.84 eV to 2.34 eV, ε₁ is negative for one polarisation and positive for another, and that is the widest of several such stretches. But to count as hyperbolic it has to be larger in size than ε₂ in both, and no such range is 0.05 eV wide. Within that stretch it comes nearest at 2.04 eV, where ε is −3.2 + 13i along c and 4.3 + 13i along b.", "These are the figures of the magnetic order that is given, and can change much with that order. The plasma energy and colour can be far off if the moments are false. Correlation, which makes the electrons of a narrow f band heavier, is left out, so the real plasma energies are probably lower. Its magnetic order, with its orbitals, has less symmetry than the structure, and so adds to any difference between polarisations. Domains, or warmth, would average that part out. r²SCAN misplaces the f levels of Np, so the transitions from or to them are unreliable.", "The order of its spins splits polarisations that the structure makes alike, so its contrast between polarisations and any hyperbolic range may owe something to that order, and aren't given as values.", "The remaining notes are on the crystal's structure and ground state.", "Its orders lie further apart than couplings of spins could put them, mostly by their fillings of the 5f orbitals, so the order is in doubt."]}, "run_times": {"this_property": ["r²SCAN single point with independent-particle optics (14 atoms, 648 k-points, 72 empty bands, spin-polarised): 13 min on 16 vCPUs (AMD EPYC)."]}}